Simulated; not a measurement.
{"property": "hyperfine couplings of a paramagnetic defect, as ESR and ENDOR would see them", "host": "silicon", "formula": "Si", "defect": "Mg on a site of Si", "symbol": "Mg_Si", "charge": -1, "spin_S": "1/2", "method": "Every coupling is calculated by DFT, and not measured, in the plane-wave PAW program VASP 6.6.1 (a patched build), with the tensors as in Szász, Hornos, Marsman and Gali (Phys. Rev. B 88, 075202). Each is under its method's name: the screened hybrid HSE06; DD-PBE0, an unscreened hybrid with a share of 1/ε∞ = 0.089 of exact exchange (with ε∞ from HSE06 in our DFT code); the meta-GGA r²SCAN; or the GGA PBEsol. With less exact exchange a trapped carrier tends to spread further. The cell has 216 sites, on r²SCAN's lattice from our DFT code, with the Γ point alone, a cutoff of 405 eV and the PAW files Mg_pv and Si_GW. The starting structure and the spin came from an earlier search over sites, shapes and spins, in r²SCAN and HSE06 in our DFT code. HSE06 relaxed it at that spin, aiming at forces under 0.05 eV/Å. Each method was then made self-consistent at that one structure and spin, from HSE06's orbitals. To show the one k-point's error, which is probably smaller in the hybrids, PBEsol was also run on a 2×2×2 Monkhorst–Pack mesh. It leaves out the frozen core's polarisation at Mg and Si. The calculation is scalar-relativistic, with no spin–orbit coupling, and so has no g shift and no orbital term. It has no vibrations either. Nuclear spins, moments and abundances are from EasySpin's table, after Stone (IAEA INDC(NDS)-0658 and 0650).", "lab_check": "For nuclei other than transition-metal guests' own, the method passed its check against 73 measured couplings of 45 centres: HSE06's median error in a coupling's size was 7%, with 65 within 30%. DD-PBE0's was 7%, r²SCAN's 10% and PBEsol's 19%. HSE06's median error in 16 measured quadrupole couplings' sizes was 8%, and 58 of 71 centres had the point group of their source's model. Signs weren't checked, and many of the measured values were read from abstracts or from others' tables. Another 8 measured centres have no finished calculation.", "known_error": "In tests in HSE06 on a few centres, the largest coupling of the atom with the most spin changed by up to 7% in a cell twice as large (5 centres, in SiC, AlN, Si₃N₄ and HfO₂), by up to 3% with a higher cutoff and finer grids (9 centres), and by under 1% when relaxed further (10). In the first two of those tests, weaker couplings changed by up to 11% and 6%. All of those were at the Γ point. For five more centres in smaller cells of InGaZnO₄, In₂O₃ and ZnO, three of them at a mean-value point, the higher cutoff and finer grids changed none by over 4%. In narrower gaps the spin reaches further, and the errors are larger: for Se⁺ in Si, in PBEsol, 512 sites on a mesh changed the nearest Si's coupling by about 20%, and a weaker one by over a factor of two. Each PAW file was tested on a few small radicals or free ions, against all-electron X2C in PySCF in the same functional, with the coupling's operator by our own code. Each isotope below has VASP's error in a for the worst test with s-like spin, and for the worst with pure p or d spin, whose a comes from polarisation alone, where there was such a test. Those errors are percentages of the all-electron HSE06 value, and a positive one lies on the side away from zero. With p or d spin, much of r²SCAN's and PBEsol's difference from HSE06 in a is this error in the core's treatment, so b and the atoms' spins compare the functionals more fairly. The field gradients weren't tested in that way. Quadrupole couplings of B, Zn, Ga, Ge and In may be somewhat off. Searching 47 defects again, with three times the random moves, found a state that was over 0.1 eV lower at 5 of their 154 stable charges (3%), all in oxides.", "definitions": "Couplings are for H = S·A·I, with the state's whole spin S, and include the sign of the isotope's magnetic moment. The isotropic part a is the contact term. The axial part b is half of the dipolar principal value of largest size, so an axial tensor has a + 2b along its axis and a − b across it. At g = 2, 28.0 MHz splits a line by 1 mT. Vzz is the electric field gradient's principal value of largest size, and η is |Vxx − Vyy|/|Vzz|. In the methods other than HSE06, b and Vzz are from the principal values whose axes lie nearest to HSE06's. An atom's spin is the net spin, in electrons, of all the space that is nearer to it than to any other atom, so a vacancy's is shared among its neighbours. The parts by angular momentum are those within its PAW sphere, which misses much of a diffuse orbital and can take in some of a neighbour's. Places are in Å from the defect's middle. They and the axes are in the Cartesian frame of the primitive cell below. A small v is a vacancy.", "notes": ["In PBEsol on the mesh the spin has clearly less symmetry than the point group given, so the values there are means over unlike nuclei or directions.", "In PBEsol on the mesh a level is partly filled, or a filled one lies above an empty one, so there the state isn't a gapped ground state at this spin."], "structure_in_HSE06": {"in_words": "One Mg lies on a 4-fold site of Si, with 4 Si at 2.49 to 2.66 Å.", "atoms_as_element_x_y_z_spin": ["Mg 0.00 0.00 0.00 0.11", "Si 1.49 1.40 1.41 0.03", "Si -1.43 1.40 -1.51 0.03", "Si -1.43 -1.50 1.41 0.03", "Si 1.52 -1.54 -1.54 0.40"]}, "spin_on_all_atoms_by_element": {"HSE06": {"Mg": 0.11, "Si": 0.89}, "DD-PBE0": {"Mg": 0.1, "Si": 0.9}, "r²SCAN": {"Mg": 0.1, "Si": 0.89}, "PBEsol": {"Mg": 0.09, "Si": 0.92}, "PBEsol on the mesh": {"Mg": 0.1, "Si": 0.9}}, "isotopes": {"²⁵Mg": {"I": "5/2", "γ/2π_MHz/T": -2.608, "Q_barn": 0.199, "natural_abundance_percent": 10.0, "tests_on_radicals": {"with s-like spin": {"all_electron_a_in_HSE06_MHz": -177, "VASP's_error_percent": {"HSE06": 0, "r²SCAN": -6, "PBEsol": 0}}, "VASP's_error_in_b_in_HSE06_percent": 1}}, "²⁹Si": {"I": "1/2", "γ/2π_MHz/T": -8.465, "natural_abundance_percent": 4.6832, "tests_on_radicals": {"with s-like spin": {"all_electron_a_in_HSE06_MHz": -416, "VASP's_error_percent": {"HSE06": 1, "r²SCAN": -5, "PBEsol": 2}}, "with pure p spin": {"all_electron_a_in_HSE06_MHz": -145, "VASP's_error_percent": {"HSE06": 3, "r²SCAN": -15, "PBEsol": 8}}, "VASP's_error_in_b_in_HSE06_percent": -1}}}, "about_the_shells": "No symmetry was imposed on the runs. The approximate point group has those of the crystal's operations that keep the nearby atoms within 0.07 Å (0.2 Å in a flexible network, if its bonds match), and the main spins and their couplings within 15%, in HSE06 or on a mesh if one was run. Spins and tensors are averaged over it, since the supercell and its k-point often have less symmetry than the defect. Where they split like nuclei by more than that, the group found is too low. A shell is the nuclei of one element that lie about as far from the defect's middle and whose principal values match within about 5% of the largest, by symmetry or by chance. Its values are their mean, and its place, neighbours and axis are those of one of them. Only the defect's own atoms, those with the most spin and the most strongly coupled are given, and none that lies nearly as close to the defect's image in the next cell. The values are for one frozen structure, whose spin can be gathered on fewer atoms than ESR finds. A real centre that hops or tunnels between like distortions shows their average, and one on another of the host's sites may differ.", "approximate_point_group": "C3v", "shells": [{"nucleus": "²⁵Mg", "count": 1, "role": "the defect's own", "place_Å": "0.00 0.00 0.00", "from_the_nearest_atom_with_the_most_spin_Å": 2.66, "neighbours": "4 Si at 2.49 to 2.66 Å", "spin_on_each_atom": {"HSE06": 0.113, "DD-PBE0": 0.102, "r²SCAN": 0.105, "PBEsol": 0.086, "PBEsol on the mesh": 0.098}, "spin_in_its_sphere_in_HSE06": {"s": -0.001, "p": 0.017, "d": 0.004}, "isotropic_a_MHz": {"HSE06": 3.52, "DD-PBE0": 2.14, "r²SCAN": 0.04, "PBEsol": -0.42, "PBEsol on the mesh": -0.27}, "axial_b_MHz": {"HSE06": -3.13, "DD-PBE0": -2.74, "r²SCAN": -2.86, "PBEsol": -2.17, "PBEsol on the mesh": -1.56}, "principal_values_in_HSE06_MHz": [6.64, 6.64, -2.74], "axis_of_b_in_HSE06": "0.58 -0.58 -0.58", "quadrupole_coupling_eQVzz/h_MHz": {"HSE06": 14.8, "DD-PBE0": 13.3, "r²SCAN": 13.3, "PBEsol": 11.3, "PBEsol on the mesh": 9.09}, "η_in_HSE06": 0.0}, {"nucleus": "²⁹Si", "count": 1, "role": "the one with the most spin in HSE06", "place_Å": "1.52 -1.54 -1.54", "neighbours": "3 Si at 2.32 to 2.33 Å and 1 Mg at 2.66 Å", "spin_on_each_atom": {"HSE06": 0.397, "DD-PBE0": 0.341, "r²SCAN": 0.354, "PBEsol": 0.273, "PBEsol on the mesh": 0.228}, "spin_in_its_sphere_in_HSE06": {"s": 0.013, "p": 0.155, "d": 0.001}, "isotropic_a_MHz": {"HSE06": -93.6, "DD-PBE0": -73.5, "r²SCAN": -103, "PBEsol": -66.8, "PBEsol on the mesh": -53.3}, "axial_b_MHz": {"HSE06": -50.4, "DD-PBE0": -43.6, "r²SCAN": -45.0, "PBEsol": -34.6, "PBEsol on the mesh": -28.5}, "principal_values_in_HSE06_MHz": [-194, -43.2, -43.2], "axis_of_b_in_HSE06": "0.58 -0.58 -0.58"}, {"nucleus": "²⁹Si", "count": 3, "place_Å": "4.10 -1.38 -4.12", "from_the_nearest_atom_with_the_most_spin_Å": 3.65, "neighbours": "4 Si at 2.35 to 2.36 Å", "spin_on_each_atom": {"HSE06": 0.036, "DD-PBE0": 0.035, "r²SCAN": 0.035, "PBEsol": 0.032, "PBEsol on the mesh": 0.027}, "spin_in_its_sphere_in_HSE06": {"s": 0.003, "p": 0.014, "d": 0.001}, "isotropic_a_MHz": {"HSE06": -21.3, "DD-PBE0": -18.6, "r²SCAN": -23.0, "PBEsol": -16.9, "PBEsol on the mesh": -14.2}, "axial_b_MHz": {"HSE06": -4.95, "DD-PBE0": -4.74, "r²SCAN": -4.87, "PBEsol": -4.19, "PBEsol on the mesh": -3.47}, "principal_values_in_HSE06_MHz": [-31.2, -16.8, -16.0], "axis_of_b_in_HSE06": "0.59 -0.55 -0.59"}, {"nucleus": "²⁹Si", "count": 3, "caution": "Some of these results are doubtful; see the notes after them.", "place_Å": "-1.43 -1.50 1.41", "from_the_nearest_atom_with_the_most_spin_Å": 4.17, "neighbours": "3 Si at 2.32 to 2.34 Å and 1 Mg at 2.51 Å", "spin_on_each_atom": {"HSE06": 0.03, "DD-PBE0": 0.031, "r²SCAN": 0.03, "PBEsol": 0.029, "PBEsol on the mesh": 0.049}, "spin_in_its_sphere_in_HSE06": {"s": 0.001, "p": 0.012, "d": 0.001}, "isotropic_a_MHz": {"HSE06": -11.3, "DD-PBE0": -8.54, "r²SCAN": -12.2, "PBEsol": -7.39, "PBEsol on the mesh": -14.7}, "axial_b_MHz": {"HSE06": -3.98, "DD-PBE0": -4.01, "r²SCAN": -3.95, "PBEsol": -3.76, "PBEsol on the mesh": -5.72}, "principal_values_in_HSE06_MHz": [-19.2, -7.4, -7.14], "axis_of_b_in_HSE06": "0.67 0.30 -0.67", "notes_on_the_results": {"caution": ["Between the one k-point and the mesh, PBEsol differs by over a third in this shell's largest hyperfine coupling, so every method is rough there."]}}, {"nucleus": "²⁹Si", "count": 3, "place_Å": "5.46 -0.02 -5.48", "from_the_nearest_atom_with_the_most_spin_Å": 5.77, "neighbours": "4 Si at 2.35 to 2.36 Å", "spin_on_each_atom": {"HSE06": 0.015, "DD-PBE0": 0.015, "r²SCAN": 0.015, "PBEsol": 0.015, "PBEsol on the mesh": 0.012}, "spin_in_its_sphere_in_HSE06": {"s": 0.001, "p": 0.006}, "isotropic_a_MHz": {"HSE06": -8.9, "DD-PBE0": -8.47, "r²SCAN": -9.98, "PBEsol": -9.32, "PBEsol on the mesh": -6.95}, "axial_b_MHz": {"HSE06": -2.12, "DD-PBE0": -2.09, "r²SCAN": -2.12, "PBEsol": -1.97, "PBEsol on the mesh": -1.53}, "principal_values_in_HSE06_MHz": [-13.1, -6.98, -6.58], "axis_of_b_in_HSE06": "0.65 0.40 -0.65"}, {"nucleus": "²⁹Si", "count": 3, "place_Å": "-2.72 2.70 -0.06", "from_the_nearest_atom_with_the_most_spin_Å": 6.17, "neighbours": "4 Si at 2.34 to 2.36 Å", "spin_on_each_atom": {"HSE06": 0.017, "DD-PBE0": 0.018, "r²SCAN": 0.018, "PBEsol": 0.018, "PBEsol on the mesh": 0.016}, "spin_in_its_sphere_in_HSE06": {"s": 0.001, "p": 0.007, "d": 0.001}, "isotropic_a_MHz": {"HSE06": -5.4, "DD-PBE0": -4.41, "r²SCAN": -6.81, "PBEsol": -4.02, "PBEsol on the mesh": -4.46}, "axial_b_MHz": {"HSE06": -2.41, "DD-PBE0": -2.62, "r²SCAN": -2.61, "PBEsol": -2.71, "PBEsol on the mesh": -1.9}, "principal_values_in_HSE06_MHz": [-10.2, -3.08, -2.9], "axis_of_b_in_HSE06": "0.61 -0.61 -0.50"}, {"nucleus": "²⁹Si", "count": 3, "caution": "Some of these results are doubtful; see the notes after them.", "place_Å": "-0.03 -2.77 -2.77", "from_the_nearest_atom_with_the_most_spin_Å": 2.32, "neighbours": "4 Si at 2.32 to 2.36 Å", "spin_on_each_atom": {"HSE06": 0.021, "DD-PBE0": 0.022, "r²SCAN": 0.018, "PBEsol": 0.023, "PBEsol on the mesh": 0.02}, "spin_in_its_sphere_in_HSE06": {"s": -0.001, "p": 0.003, "d": 0.004}, "isotropic_a_MHz": {"HSE06": 5.88, "DD-PBE0": 4.81, "r²SCAN": 2.6, "PBEsol": 3.29, "PBEsol on the mesh": 1.25}, "axial_b_MHz": {"HSE06": -2.31, "DD-PBE0": -2.41, "r²SCAN": -2.39, "PBEsol": -2.38, "PBEsol on the mesh": -1.85}, "principal_values_in_HSE06_MHz": [8.97, 7.41, 1.27], "axis_of_b_in_HSE06": "0.01 0.71 0.71", "notes_on_the_results": {"caution": ["Between the one k-point and the mesh, PBEsol differs by over a third in this shell's largest hyperfine coupling, so every method is rough there."]}}], "agreement_between_methods": {"about": "Each is against HSE06. The overlap is 1 − Σ|s − s′|/Σ(|s| + |s′|) over all atoms, and is 1 where their spins are the same. The counts and the mean are over the shells above that have a principal value of 5 MHz or more in HSE06, and the mean is of the changes' sizes, in the principal value whose axis lies nearest to that of HSE06's largest.", "DD-PBE0": {"overlap_of_the_atoms'_spins": 0.93, "shells_with_the_same_sign_of_a": "7 of 7", "same_strongest_shell": true, "mean_change_in_the_largest_principal_value_percent": 13}, "r²SCAN": {"overlap_of_the_atoms'_spins": 0.94, "shells_with_the_same_sign_of_a": "7 of 7", "same_strongest_shell": true, "mean_change_in_the_largest_principal_value_percent": 18}, "PBEsol": {"overlap_of_the_atoms'_spins": 0.84, "shells_with_the_same_sign_of_a": "6 of 7", "same_strongest_shell": true, "mean_change_in_the_largest_principal_value_percent": 27}}, "host_crystal": {"space_group": "Fd-3m", "primitive_cell_Å": ["0.0000 2.7221 -2.7221", "-2.7221 -2.7221 0.0000", "0.0000 2.7221 2.7221"], "supercell_matrix": [[-3, -6, -3], [-3, 0, 3], [-3, 0, -3]], "nearest_image_Å": 16.3}, "run_times": ["a rough start in PBEsol or PBEsol+U, an HSE06 relaxation, and the couplings in HSE06 and then in the three other methods, and in PBEsol on a mesh, in VASP (216 atoms): 6,513 s on 32 vCPUs (Intel Xeon)."]}